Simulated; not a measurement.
{"formula": "Ag2CuBr2Cl", "space_group": "Cmc2_1", "property": "refractive index and optical absorption", "method": {"name": "r²SCAN+rVV10 by independent particles, moved to HSE06's gap, without excitons, local fields, phonons or spin–orbit coupling", "program": "dft", "known_error": "In our tests on 54 crystals with direct gaps over 1.2 eV, it missed the refractive index measured below the gap by 3% on average, while Abbe numbers were about a quarter too high, and absorption near the edge was often only half the measured."}, "notes": ["The onsets share the error of HSE06's gap. In our tests on 80 compounds of Cu or Ag, HSE06 missed the measured gap by 0.35 eV on average, and was usually too narrow.", "Coordinates of k are in the reciprocal axes of the conventional cell.", "The remaining notes are on the crystal's structure and ground state.", "r²SCAN binds monovalent Cu in halides too weakly against divalent Cu and the metal, by 0.3 to 0.5 eV for each Cu atom in our tests against measurement. So it makes the real CuCl, CuBr and CuI unstable, and halides with less Cu too stable.", "r²SCAN+rVV10 puts Cu's and Ag's filled d levels too high, so such a compound's gap is typically 1 to 2 eV too narrow, and can close."], "caution": "Some of these results are doubtful; see the notes after them.", "structure": {"cell": {"a": 14.43, "b": 6.642, "c": 5.668}, "sites": [["Ag", "8b", 0.1637, 0.086, 0], ["Cu", "4a", 0, 0.4369, 0.4489], ["Br", "8b", 0.1561, 0.3067, 0.589], ["Cl", "4a", 0, 0.2461, 0.1049]], "relaxed_in": "r²SCAN+rVV10", "starting_structure": "a calculated one from the Alexandria database"}, "values": {"refractive_index_at_long_wavelengths": 2.18, "electronic_permittivity": 4.76, "refractive_index_at_589_nm": 2.37, "refractive_index_at_589_nm_by_polarisation": {"along a": 2.5, "along b": 2.39, "along c": 2.21}, "birefringence_at_long_wavelengths": 0.136, "birefringence_at_589_nm": 0.287, "abbe_number": null, "onset_of_direct_absorption_at_1_per_μm_eV": 2.0, "onset_above_band_gap_eV": 0.2, "onset_of_direct_absorption_at_10_per_μm_eV": 3.92, "direct_absorption_at_589_nm_per_μm": 2.6, "efficiency_of_an_ideal_solar_cell_0.5_μm_thick_by_direct_absorption_percent": 19.3}, "ground_state": {"method": "r²SCAN+rVV10", "program": "dft", "energy_above_hull_meV_per_atom": 57, "magnetic_order": "none"}, "notes_on_the_results": {"notes": ["Every transition is moved up by 1.07 eV, which makes the least direct gap 1.99 eV, as in HSE06. The band gap in HSE06 is 1.80 eV, and without phonons nothing is absorbed between the two.", "The transition across r²SCAN+rVV10's least direct gap, at a point near k = (0.14, 0, 0), is weak: its Kane energy 2|p|²/m is 0.33 eV, as a mean over polarisations (0.49 along a, 0.00 along b and 0.50 along c). No transition at that point up to 3.0 eV higher has a mean Kane energy of 1 eV.", "Some polarisation reaches 1 per μm at 1.99 eV, and at 2.09 eV all of them do, a spread of 0.10 eV. By axis, it is first reached at 1.99 eV along a, 2.09 eV along b and 1.99 eV along c.", "Up to 9 eV, the mean ε₂, smoothed by 0.1 eV, has a peak of 5.3 at 7.6 eV.", "Light of 589 nm lies above the direct gap, so the index there is the real part of a complex one, which we haven't tested and which can change fast with the wavelength. The mean index doesn't rise from 656 nm to 486, where it is 2.32 and 2.31, so it has no Abbe number.", "Sunlight (AM1.5G) offers 19.8 mA/cm² above the band gap of 1.80 eV, of which a film 500 nm thick on a mirror, with no reflection at its front, absorbs 14.1 by direct transitions. With only the radiative loss of a perfect absorber with that gap, a film's efficiency would be 19.3%. That is as uncertain as the absorption near the edge.", "The shift exceeds the gap that it corrects, so the strength of the absorption near the edge is uncertain.", "The remaining notes are on the crystal's structure and ground state.", "The crystal's relaxation moved far from the starting structure."]}, "run_times": {"this_property": ["HSE06 single point with band energies (12 atoms, 75 k-points, bands at 7 k-points): 61 s on 16 vCPUs (Intel Xeon).", "r²SCAN+rVV10 single point with independent-particle optics (12 atoms, 120 k-points, 60-point k-mesh for the optics, 129 bands, k·p interpolation between the k-points): 95 s on 4 vCPUs (Intel Xeon).", "r²SCAN+rVV10 single point with independent-particle optics (12 atoms, 120 k-points, 1 k-point for the optics, 18 empty bands): 74 s on 4 vCPUs (Intel Xeon).", "Together these used 28 vCPU-minutes."]}}